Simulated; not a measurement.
{"formula": "La0.75Y0.25PtAl", "space_group": "Pnma", "property": "random alloy", "of": {"alloy": "La1-xYxPtAl", "x": 0.25}, "method": {"name": "r²SCAN on a special quasirandom cell of 60 atoms, at 0 K and without the entropy of mixing", "program": "The DFT code, and icet 4.0 for the arrangement", "known_error": "We have no test on such alloys, and in our tests on eight alloys of two metals, the mixing energy missed the measured or fitted one by 17 meV per atom on average, and by 48 in Cu–Au."}, "notes": ["Neither end member was found to have moments, and the cell was calculated without spin.", "The formation energy is relative to double hcp La, hcp Y (ferromagnetic in r²SCAN, unlike the real metal; the moments lower that metal by about 40 meV per Y atom), fcc Pt and fcc Al."], "structure": {"cell": {"a": 7.201, "b": 4.511, "c": 7.841}, "sites": [[{"La": 0.75, "Y": 0.25}, "4c", 0.0337, 0.25, 0.1793], ["Pt", "4c", 0.2827, 0.25, 0.885], ["Al", "4c", 0.1401, 0.25, 0.5661]], "relaxed_in": "r²SCAN", "starting_structure": "one between the relaxed LaPtAl and YPtAl, both begun in the structure of LaPtAl, which is a calculated one from the Materials Project"}, "values": {"mixing_energy_meV_per_atom": 8.6, "interaction_parameter_eV_per_shared_site": 0.137, "formation_energy_eV_per_atom": -1.146, "density_g_per_cm3": 9.09, "volume_Å3_per_atom": 21.23, "volume_above_vegards_law_percent": 0.1}, "ground_state": {"method": "r²SCAN", "program": "dft", "energy_above_hull_meV_per_atom": 9}, "notes_on_the_results": {"notes": ["The mixing energy takes the end members on the cell's own k-points, and would be 8.4 meV per atom with them on their usual meshes. In our tests on small cells of metals, the k-points left errors of up to 4 meV per atom in the mixing energy.", "The structure is the supercell's average, in LaPtAl's symmetry, and the atoms lie up to 0.10 Å from its sites. A learned potential took the relaxation's first steps, and DFT finished it."]}, "run_times": {"this_property": ["r²SCAN single point, 8 runs (12 atoms): from 16 s (128 k-points, light settings) to 63 s (128 k-points, spin-polarised, light settings) on 4 vCPUs (AMD EPYC), summing to 5.1 min.", "r²SCAN single point, 3 runs (spin-polarised, light settings): from 12 s (12 atoms, 128 k-points) to 42 s (24 atoms, 64 k-points) on 16 vCPUs (AMD EPYC), summing to 73 s.", "r²SCAN relaxation (12 atoms, 160 k-points, 7 steps): 14 s on 16 vCPUs (AMD EPYC).", "r²SCAN single point with band energies (12 atoms, 168 k-points, bands at 170 k-points): 14 s on 16 vCPUs (AMD EPYC).", "r²SCAN single point with density of states (12 atoms, 64 k-points, 512-point k-mesh for the density of states): 17 s on 16 vCPUs (Intel Xeon).", "r²SCAN+SOC single point with density of states (12 atoms, 64 k-points, 512-point k-mesh for the density of states): 32 s on 16 vCPUs (AMD EPYC).", "The learned potential PET-MAD, first guess at the structure, which DFT may not use (12 atoms): 11 s on 4 vCPUs (AMD EPYC).", "r²SCAN single point, 7 runs (12 atoms): from 9 s (144 k-points, light settings) to 25 s (144 k-points, spin-polarised, light settings) on 4 vCPUs (AMD EPYC), summing to 2.0 min.", "r²SCAN single point, 7 runs: from 8 s (12 atoms, 144 k-points, spin-polarised, light settings) to 2.7 min (60 atoms, 96 k-points) on 16 vCPUs (AMD EPYC), summing to 4.5 min.", "r²SCAN relaxation, 3 runs: from 11 s (12 atoms, 168 k-points, 5 steps) to 3.0 min (60 atoms, 48 k-points, 5 steps) on 16 vCPUs (AMD EPYC), summing to 3.4 min.", "r²SCAN single point with band energies (12 atoms, 180 k-points, bands at 184 k-points): 10 s on 16 vCPUs (AMD EPYC).", "The learned potential PET-MAD, relaxations of the shaken end members, with the choice of their supercell (60 atoms): 29 s on 4 vCPUs (AMD EPYC).", "icet and the learned potential PET-MAD, search for a special quasirandom structure, and its relaxation to start DFT from (60 atoms): 38 s on 4 vCPUs (AMD EPYC).", "Together these used 3.4 vCPU-hours.", "Of these, the runs added for a random alloy's supercell (methods run: r²SCAN, a learned potential) used 3.2 vCPU-hours.", "A calculation may also rest on runs that weren't added for it.", "Its runs, timed or not, include those on its pure end members."]}}